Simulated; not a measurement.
{"formula": "Y5GeSe4", "space_group": "Immm", "property": "Bader charges", "method": {"name": "r²SCAN, with Bader's analysis of the density", "program": "our DFT code", "known_error": "In our tests on over 100 crystals, our DFT code's and VASP's mean charges of an element differed by 0.01 e in the median, and by about 0.3 e at most, in perchlorates, where our DFT code's match a calculation with all the electrons."}, "notes": ["A Bader charge is not an oxidation state: in a salt it's usually smaller, and in an alloy it also counts how the atoms share the space.", "Our own script averages the atoms' charges, and gives any maximum of the density on a bond between two like atoms of a non-metal or metalloid to those atoms.", "Electrons between the atoms, as in an electride, count as an atom's unless the density has a maximum there.", "The remaining notes are on the crystal's structure and ground state.", "Another structure of this formula, one from Alexandria in space group I4/m, lies 19 meV per atom below the crystal."], "values": {"mean_charges_e": {"Y": 1.72, "Ge": -2.16, "Se": -1.61}, "mean_basin_volumes_Å3": {"Y": 16.1, "Ge": 34.4, "Se": 32.0}}, "structure": {"cell": {"a": 4.105, "b": 5.777, "c": 20.497}, "sites": [["Y", "2a", 0, 0, 0], ["Y", "4i", 0, 0, 0.2007], ["Y", "4i", 0, 0, 0.4046], ["Ge", "2d", 0.5, 0, 0.5], ["Se", "4j", 0.5, 0, 0.1018], ["Se", "4j", 0.5, 0, 0.3003]], "relaxed_in": "r²SCAN", "starting_structure": "a calculated one from the Alexandria database"}, "ground_state": {"method": "r²SCAN", "program": "our DFT code", "energy_above_hull_meV_per_atom": 19, "magnetic_order": "none"}, "run_times": {"this_property": ["Our DFT code, r²SCAN single point with Bader charges (10 atoms, 392 k-points): 39 s on 4 vCPUs (AMD EPYC)."]}}